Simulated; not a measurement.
{"formula": "Y3SbSe", "space_group": "Pnma", "property": "magnetic ground state among collinear orders", "method": {"name": "r²SCAN+rVV10", "program": "dft", "known_error": "On metals with no moment on V to Ni or in an f shell in our tests, it told rightly whether a magnet has a net moment or is an antiferromagnet in 4 of 7, gave moments to 7 of 18 that have no magnetic order, and made weak magnets' moments several times too large. Its competing phases and elements may have used any of our builds. Put on one zero, their energies agreed within 0.13 meV per atom in nine of ten, but about one magnetic run in fifty ended in another state."}, "notes": ["The moments are spins alone, and a site's is that within a sphere whose radius is about 0.4 of its atom's shortest bond.", "A label such as Y2 counts that element's sites, in the structure's order.", "The values with spin–orbit coupling rest on a further run, with no atom moved and the spins started along c. All the others leave it out.", "r²SCAN+rVV10 can give a metal moments that are too large, or that the real one lacks, and can choose the wrong order."], "caution": "Some of these results are doubtful; see the notes after them.", "values": {"magnetic_order": "antiferromagnetic", "kind_of_order_is_decided_in_this_method": false, "net_moment_μB_per_formula_unit": 0.0, "site_moments_μB": {"Y2": [0.21, -0.21]}, "with_spin_orbit": {"sizes_of_spin_moments_μB": {"Y": {"from": 0.01, "to": 0.21}}}, "without_it_on_the_same_k_points": {"sizes_of_spin_moments_μB": {"Y": {"from": 0.01, "to": 0.21}}}, "list_of_orders": [{"order": "the ground state's order (spins opposed in none of the Y2–Y2 pairs at 6.38 Å and all at 7.88 Å)", "energy_meV_per_magnetic_atom": -1.2}, {"order": "parallel spins", "energy_meV_per_magnetic_atom": 0}, {"order": "spins opposed in none of the Y2–Y2 pairs at 6.38 Å and half at 7.88 Å", "energy_meV_per_magnetic_atom": 1.0}, {"order": "spins opposed in all of the Y2–Y2 pairs at 6.38 Å and half at 7.88 Å", "energy_meV_per_magnetic_atom": 13.4}]}, "structure": {"cell": {"a": 8.671, "b": 4.135, "c": 14.852}, "sites": [["Y", "4c", 0.0306, 0.25, 0.1153], ["Y", "4c", 0.1556, 0.25, 0.524], ["Y", "4c", 0.3032, 0.25, 0.7789], ["Sb", "4c", 0.424, 0.25, 0.1788], ["Se", "4c", 0.1667, 0.25, 0.9459]], "relaxed_in": "r²SCAN+rVV10", "starting_structure": "a calculated one from the Alexandria database"}, "ground_state": {"method": "r²SCAN+rVV10", "program": "dft", "energy_above_hull_meV_per_atom": 44}, "notes_on_the_results": {"notes": ["By their coarse meshes of k-points, the list's energies can be several meV off.", "The magnetic order is undecided, since the lowest states are too close to rank with confidence. One of them has a net moment of 0.5 μB per formula unit, and the values are for another. Spins are parallel out to 6.80 Å, and opposed in all of the Y2–Y2 pairs at 7.88 Å and in all at 7.99 Å. The spins form (100) layers 1.6 to 2.7 Å apart, two up and two down.", "This is the lowest state found from 11 collinear starts. The list's distances and energies, per magnetic atom, are from rougher runs with fewer k-points, on the structure relaxed from parallel spins. With the two compared states relaxed and with the full k-points, this state lies 1.8 meV per magnetic atom below parallel spins. The list leaves out the state without moments, which lies at +38. The atoms that count as magnetic here are 1/3 of the Y."]}}